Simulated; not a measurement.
{"formula": "Sc7Bi", "space_group": "Fm-3m", "property": "relaxed structure and formation energy", "method": {"name": "r²SCAN", "program": "our DFT code", "known_error": "On alloys and other crystals with few anions or none in our tests, it missed measured formation enthalpies by 0.05 eV per atom and volumes by 1.5% on average. Its competing phases and elements may have used any of our builds. Put on one zero, their energies agreed within 0.13 meV per atom in nine of ten, but about one magnetic run in fifty ended in another state."}, "notes": ["A learned potential took the relaxation's first steps, and DFT finished it. No distortion of lower symmetry was looked for, except any that an order of spins or orbitals brings, so the crystal may be unstable against one.", "The values with spin–orbit coupling rest on a further run, with no atom moved and the spins started along c. All the others leave it out. In our tests on six compounds, our DFT code and VASP differed by 0.01 eV per atom on average in the coupling's effect on the formation energy.", "The hull is built from a list of measured and predicted phases of these elements, in the same method. Most of those were relaxed by a learned potential and then loosely by DFT, which in a few left the potential's cell as it was.", "In our tests the cohesive energies of 22 transition metals missed by 0.4 eV per atom on average, and a compound carries its elements' errors in proportion.", "Without spin–orbit coupling, which lowers free atoms of Tl, Pb, Bi and Po, the cohesive energy is too high.", "The states at the Fermi level are averaged over about 0.1 eV.", "A label such as Sc1 counts that element's sites, in the structure's order.", "The formation energy is relative to hcp Sc (ferromagnetic in r²SCAN, unlike the real metal; the moments lower that metal by about 40 meV per Sc atom) and rhombohedral Bi.", "Our list of phases has no other structure of this formula, so none was compared.", "r²SCAN can give a metal moments that are too large, or that the real one lacks, and can choose the wrong order."], "caution": "Some of these results are doubtful; see the notes after them.", "values": {"formation_energy_eV_per_atom": -0.14, "energy_above_hull_meV_per_atom": 107, "cohesive_energy_eV_per_atom": 3.95, "band_gap_eV": 0.0, "states_at_fermi_level_per_eV_per_atom": 1.02, "unenhanced_sommerfeld_coefficient_mJ_per_K2_per_mol_of_atoms": 2.39, "density_g_per_cm3": 4.42, "volume_Å3_per_atom": 24.58, "magnetic_order": "ferromagnetic", "kind_of_order_is_decided_in_this_method": false, "net_moment_μB_per_formula_unit": 3.1, "formation_energy_with_spin_orbit_eV_per_atom": -0.125, "band_gap_with_spin_orbit_eV": 0.0, "states_at_fermi_level_with_spin_orbit_per_eV_per_atom": 1.02, "dimensions_of_bonding": 3, "is_polar": false, "nearest_neighbours_Å": {"Sc–Bi": 3.26, "Sc–Sc": 3.26}, "neighbours": {"Sc1": "12 Sc at 3.26 Å [cuboctahedron]", "Sc2": "10 Sc at 3.26 Å and 2 Bi at 3.26 Å [cuboctahedron]", "Bi": "12 Sc at 3.26 Å [cuboctahedron]"}, "lowest_mixture_of_other_formulas": [{"formula": "Sc", "share_of_atoms": 0.625}, {"formula": "Sc2Bi", "space_group": "P4/nmm", "share_of_atoms": 0.375, "formation_energy_eV_per_atom": -0.66, "structure_is_by_analogy": true}], "energy_above_that_mixture_meV_per_atom": 107}, "structure": {"cell": {"a": 9.231}, "sites": [["Sc", "4a", 0, 0, 0], ["Sc", "24d", 0, 0.25, 0.25], ["Bi", "4b", 0.5, 0.5, 0.5]], "relaxed_in": "r²SCAN", "before_relaxation": {"source": "a calculated one from the Alexandria database", "space_group": "Fm-3m", "cell": {"a": 9.206}, "sites": [["Sc", "4a", 0, 0, 0], ["Sc", "24d", 0, 0.25, 0.25], ["Bi", "4b", 0.5, 0.5, 0.5]]}}, "notes_on_the_results": {"notes": ["The magnetic order is undecided, since the lowest states are too close to rank with confidence."]}, "run_times": {"relaxation_and_ground_state": ["The learned potential PET-MAD, first guess at the structure, which DFT may not use (8 atoms): 12 s on 4 vCPUs (AMD EPYC).", "Our DFT code, r²SCAN single point, 9 runs: from 4 s (8 atoms, 6×6×6 k-mesh, light settings) to 73 s (16 atoms, 108 k-points, spin-polarised, light settings) on 4 vCPUs, summing to 3.7 min.", "Our DFT code, r²SCAN single point, 4 runs (spin-polarised): from 5 s (8 atoms, 6×6×6 k-mesh, light settings) to 29 s (16 atoms, 256 k-points) on 16 vCPUs (AMD EPYC), summing to 78 s.", "Our DFT code, r²SCAN relaxation, 2 runs (spin-polarised, 4 steps): 7 s (8 atoms, 6×6×6 k-mesh) and 19 s (16 atoms, 108 k-points) on 16 vCPUs (AMD EPYC).", "Our DFT code, r²SCAN single point (8 atoms, 6×6×6 k-mesh, spin-polarised, light settings): 29 s on 4 vCPUs (AMD EPYC).", "Our DFT code, r²SCAN single point (8 atoms, 6×6×6 k-mesh, spin-polarised, light settings): 27 s on 16 vCPUs (AMD EPYC).", "Our DFT code, r²SCAN single point with band energies (8 atoms, 8×8×8 k-mesh, bands at 51 k-points, spin-polarised): 20 s on 16 vCPUs (Intel Xeon).", "Our DFT code, r²SCAN single point with density of states (8 atoms, 5×5×5 k-mesh, 10×10×10 k-mesh for the density of states, spin-polarised): 17 s on 4 vCPUs (Intel Xeon).", "Our DFT code, r²SCAN+SOC single point with density of states (8 atoms, 5×5×5 k-mesh, 10×10×10 k-mesh for the density of states): 22 s on 16 vCPUs (AMD EPYC).", "Together these used 65 vCPU-minutes."]}}